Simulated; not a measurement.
{"formula": "La5Zn4Ga", "space_group": "P4/mmm", "property": "magnetic ground state among collinear orders", "method": {"name": "r²SCAN", "program": "dft", "known_error": "On metals with no moment on V to Ni or in an f shell in our tests, it told rightly whether a magnet has a net moment or is an antiferromagnet in 4 of 7, gave moments to 7 of 18 that have no magnetic order, and made weak magnets' moments several times too large. Its competing phases and elements may have used any of our builds. Put on one zero, their energies agreed within 0.13 meV per atom in nine of ten, but about one magnetic run in fifty ended in another state."}, "notes": ["The moments are spins alone, and a site's is that within a sphere whose radius is about 0.4 of its atom's shortest bond.", "A label such as La1 counts that element's sites, in the structure's order.", "The polarisation is averaged over about 0.1 eV."], "caution": "Some of these results are doubtful; see the notes after them.", "values": {"magnetic_order": "ferromagnetic", "kind_of_order_is_decided_in_this_method": false, "net_moment_μB_per_formula_unit": 0.41, "magnetisation_T": 0.018, "site_moments_μB": {"La1": -0.07, "La2": 0.09}, "spin_polarisation_at_fermi_level_percent": 7, "list_of_orders": [{"order": "parallel spins", "energy_meV_per_magnetic_atom": 0}, {"order": "no moments", "energy_meV_per_magnetic_atom": 1.9}]}, "structure": {"cell": {"a": 3.751, "c": 18.878}, "sites": [["La", "1a", 0, 0, 0], ["La", "2g", 0, 0, 0.199], ["La", "2g", 0, 0, 0.3999], ["Zn", "2h", 0.5, 0.5, 0.1003], ["Zn", "2h", 0.5, 0.5, 0.2976], ["Ga", "1d", 0.5, 0.5, 0.5]], "relaxed_in": "r²SCAN", "starting_structure": "a calculated one from the Alexandria database"}, "ground_state": {"method": "r²SCAN", "program": "dft", "energy_above_hull_meV_per_atom": 19}, "notes_on_the_results": {"notes": ["By their coarse meshes of k-points, the list's energies can be several meV off.", "The magnetic order is undecided, since the lowest states are too close to rank with confidence. One of them has no moments, and the values are for another. DFT often gives a metal weak moments that the real one lacks, so this one's may not be real.", "No state is clearly lower than this one, of those found from eight collinear starts. The list's distances and energies, per magnetic atom, are from rougher runs with fewer k-points, on the structure relaxed from parallel spins. With the full k-points, and relaxed only where that promised a gain, the best other state lies 2.8 meV per magnetic atom higher. One rougher run, whose opposed spins are slight within the atomic spheres, ended 0.3 meV per magnetic atom above parallel spins, and isn't counted among the other states. The atoms that count as magnetic here are 3/5 of the La."]}}